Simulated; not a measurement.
{"formula": "V2Ir3Ga", "space_group": "P4/mmm", "property": "relaxed structure and formation energy", "method": {"name": "r²SCAN", "program": "our DFT code", "known_error": "On magnetic metals in our tests, it missed measured formation enthalpies by 0.08 eV per atom and volumes by 2% on average. Its competing phases and elements may have used any of our builds. Put on one zero, their energies agreed within 0.13 meV per atom in nine of ten, but about one magnetic run in fifty ended in another state."}, "notes": ["A learned potential took the relaxation's first steps, and DFT finished it. No distortion of lower symmetry was looked for, except any that an order of spins or orbitals brings, so the crystal may be unstable against one.", "The values with spin–orbit coupling rest on a further run, with no atom moved and the spins started along c. All the others leave it out. In our tests on six compounds, our DFT code and VASP differed by 0.01 eV per atom on average in the coupling's effect on the formation energy.", "The hull is built from a list of measured and predicted phases of these elements, in the same method. Most of those were relaxed by a learned potential and then loosely by DFT, which in a few left the potential's cell as it was.", "In our tests the cohesive energies of 22 transition metals missed by 0.4 eV per atom on average, and a compound carries its elements' errors in proportion.", "The states at the Fermi level are averaged over about 0.1 eV.", "A label such as Ir1 counts that element's sites, in the structure's order.", "The formation energy is relative to bcc V, fcc Ir and α-Ga.", "Our list of phases has no other structure of this formula, so none was compared.", "r²SCAN can give a metal moments that are too large, or that the real one lacks, and can choose the wrong order."], "caution": "Some of these results are doubtful; see the notes after them.", "values": {"formation_energy_eV_per_atom": -0.552, "energy_above_hull_meV_per_atom": 23, "cohesive_energy_eV_per_atom": 6.14, "band_gap_eV": 0.0, "states_at_fermi_level_per_eV_per_atom": 0.58, "unenhanced_sommerfeld_coefficient_mJ_per_K2_per_mol_of_atoms": 1.37, "density_g_per_cm3": 15.01, "volume_Å3_per_atom": 13.79, "magnetic_order": "antiferromagnetic", "kind_of_order_is_decided_in_this_method": true, "net_moment_μB_per_formula_unit": 0.0, "formation_energy_with_spin_orbit_eV_per_atom": -0.539, "band_gap_with_spin_orbit_eV": 0.0, "states_at_fermi_level_with_spin_orbit_per_eV_per_atom": 0.58, "dimensions_of_bonding": 3, "is_polar": false, "nearest_neighbours_Å": {"V–Ir": 2.63, "Ir–Ga": 2.65}, "neighbours": {"V": "8 Ir (4 at 2.63 and 4 at 2.67 Å) and 4 V at 2.80 Å [cuboctahedron]", "Ir1": "8 V at 2.67 Å and 4 Ir at 2.80 Å [cuboctahedron]", "Ir2": "4 V at 2.63 Å, 4 Ga at 2.65 Å and 4 Ir at 2.80 Å [cuboctahedron]", "Ga": "8 Ir at 2.65 Å and 4 Ga at 2.80 Å [cuboctahedron]"}, "shortest_distances_of_other_pairs_Å": {"V–Ga": 3.48}, "lowest_mixture_of_other_formulas": [{"formula": "VIr", "space_group": "Cmmm", "share_of_atoms": 0.6, "formation_energy_eV_per_atom": -0.605, "structure_is_from": "the Materials Project"}, {"formula": "Ir3Ga5", "space_group": "P-4n2", "share_of_atoms": 0.267, "formation_energy_eV_per_atom": -0.517, "structure_is_from": "the Materials Project"}, {"formula": "VIr3", "space_group": "P6_3/mmc", "share_of_atoms": 0.133, "formation_energy_eV_per_atom": -0.554, "structure_is_from": "the Materials Project"}], "energy_above_that_mixture_meV_per_atom": 23}, "structure": {"cell": {"a": 2.802, "c": 10.545}, "sites": [["V", "2g", 0, 0, 0.1699], ["Ir", "1c", 0.5, 0.5, 0], ["Ir", "2h", 0.5, 0.5, 0.3334], ["Ga", "1b", 0, 0, 0.5]], "relaxed_in": "r²SCAN", "before_relaxation": {"source": "a calculated one from the Alexandria database", "space_group": "P4/mmm", "cell": {"a": 2.798, "c": 10.768}, "sites": [["V", "2g", 0, 0, 0.1691], ["Ir", "1c", 0.5, 0.5, 0], ["Ir", "2h", 0.5, 0.5, 0.3324], ["Ga", "1b", 0, 0, 0.5]]}}, "notes_on_the_results": {"notes": ["The VIr₃ in the mixture lies 19 meV per atom below a measured form, which is in space group Pm-3m (COD 1538096).", "In its magnetic order, a distortion shifts atoms by up to 0.03 Å, which is averaged out in the structure that is given."]}, "run_times": {"relaxation_and_ground_state": ["The learned potential PET-OMat, first guess at the structure, which DFT may not use (6 atoms): 10 s on 4 vCPUs (AMD EPYC).", "Our DFT code, r²SCAN single point, 11 runs: from 7 s (6 atoms, 512 k-points, light settings) to 36 s (12 atoms, 256 k-points, spin-polarised, light settings) on 4 vCPUs (AMD EPYC), summing to 3.6 min.", "Our DFT code, r²SCAN single point, 4 runs (spin-polarised): from 16 s (24 atoms, 128 k-points, light settings) to 95 s (24 atoms, 512 k-points) on 16 vCPUs (AMD EPYC), summing to 2.6 min.", "Our DFT code, r²SCAN relaxation, 5 runs: from 6 s (6 atoms, 1,014 k-points, 4 steps) to 2.5 min (24 atoms, 512 k-points, spin-polarised, 4 steps) on 16 vCPUs (AMD EPYC), summing to 4.1 min.", "Our DFT code, r²SCAN relaxation (6 atoms, 484 k-points, 6 steps): 13 s on 4 vCPUs (AMD EPYC).", "Our DFT code, r²SCAN single point, 6 runs (12 atoms, 256 k-points, spin-polarised, light settings): 84 s to 2.4 min each on 4 vCPUs (AMD EPYC), summing to 11 min.", "Our DFT code, r²SCAN relaxation, 2 runs (12 atoms, 224 k-points, spin-polarised, 5 steps): 5.0 to 7.2 min each on 16 vCPUs.", "Our DFT code, r²SCAN single point with band energies (24 atoms, 512 k-points, bands at 156 k-points, spin-polarised): 2.3 min on 16 vCPUs (AMD EPYC).", "Our DFT code, r²SCAN single point with density of states (24 atoms, 72 k-points, 576-point k-mesh for the density of states, spin-polarised): 77 s on 16 vCPUs (Intel Xeon).", "Our DFT code, r²SCAN+SOC single point with density of states (24 atoms, 72 k-points, 576-point k-mesh for the density of states): 2.9 min on 16 vCPUs (AMD EPYC).", "Together these used 7.8 vCPU-hours."]}}